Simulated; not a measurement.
{"formula": "MgCd3Se4", "space_group": "P-43m", "property": "Pockels effect", "method": {"name": "r²SCAN perturbation theory for χ⁽²⁾, the Raman tensors and the Born charges, and r²SCAN+rVV10 finite displacements for the vibrations at Γ, in a clamped cell at 0 K and at low optical frequency", "program": "The DFT code, with our own scripts for combining those by Veithen, Gonze and Ghosez's formula", "known_error": "In our tests on ten bulk crystals with gaps over 1.5 eV in r²SCAN, a main entry was typically 16% from the measured one and 0.6 to 1.3 times it, but three or four times off against films of AlN and GaN, and other entries were rougher."}, "notes": ["r is in Voigt's notation, with x, y and z along a, b and c. Symmetry gives the entries that aren't listed, and all change sign in the inverted crystal.", "Each largest value is over all polarisations of the light and directions of the field. The field's sense, which isn't given, is the one that makes r positive, and its parts' signs follow that.", "A field E changes the refractive index n by −n³rE/2.", "A direction in square brackets is a lattice vector's.", "The remaining notes are on the crystal's structure and ground state.", "The gap in r²SCAN+rVV10 is typically 20 to 30% too narrow, by our tests."], "structure": {"cell": {"a": 6.057}, "sites": [["Mg", "1a", 0, 0, 0], ["Cd", "3c", 0, 0.5, 0.5], ["Se", "4e", 0.2446, 0.2446, 0.2446]], "relaxed_in": "r²SCAN+rVV10", "starting_structure": "a calculated one from the Open Quantum Materials Database"}, "values": {"largest_r_pm_per_V": 3.58, "largest_n3r_pm_per_V": 49.4, "largest_n3r_over_the_permittivity_along_the_field_pm_per_V": 5.6, "of_the_largest_r": {"light_polarised": "along [111]", "field": "along [111]", "electrons_part_pm_per_V": 2.73, "ions_part_pm_per_V": 0.85, "clamped_permittivity_along_the_field": 8.83, "vibrations_that_give_most": [{"frequency_cm-1": 55, "part_pm_per_V": 0.5, "kinetic_energy": "47% on Cd, 43% on Se and 10% on Mg"}, {"frequency_cm-1": 157, "part_pm_per_V": 0.35, "kinetic_energy": "69% on Cd and 28% on Se"}]}, "r_pm_per_V": {"r41": -3.1}, "electrons_parts_pm_per_V": {"r41": -2.37}, "ions_parts_pm_per_V": {"r41": -0.74}, "refractive_index": 2.398}, "ground_state": {"method": "r²SCAN+rVV10", "program": "dft", "energy_above_hull_meV_per_atom": 8, "magnetic_order": "none"}, "notes_on_the_results": {"notes": ["The electrons' response keeps r²SCAN's own gap, which is about 1.6 eV on its k-mesh, though a mesh can miss the band edges. The cell is clamped, as above its acoustic resonances, so the part that a piezoelectric strain adds is left out.", "The product n³r is largest for about the same light and field as r.", "The ratio of n³r to the clamped permittivity along the field is largest for about the same light and field as r."]}, "run_times": {"this_property": ["r²SCAN DFPT Raman tensors and χ⁽²⁾ with their ground state (8 atoms, 4×4×4 k-mesh, 7×7×7 k-mesh for the density and further k-points of its own for the field's response): 1.7 min on 16 vCPUs (AMD EPYC).", "r²SCAN+rVV10 finite-difference Γ-point phonons with their ground state (8 atoms, 5×5×5 k-mesh): 34 s on 16 vCPUs (AMD EPYC).", "r²SCAN DFPT permittivity and Born charges with their ground state (8 atoms, 5×5×5 k-mesh, 5×5×5 k-mesh for the density and further k-points of its own for the field's response): 21 s on 16 vCPUs (AMD EPYC).", "Together these used 42 vCPU-minutes."]}}